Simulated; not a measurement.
{"formula": "Na3CoO4", "space_group": "Fmm2", "property": "band gap", "method": {"name": "HSE06, without phonons or spin–orbit coupling", "program": "dft", "known_error": "In our tests on 44 magnetic insulators of 3d metals, HSE06 missed the measured gap, mostly an edge of absorption, by 0.7 eV on average, and was usually too wide."}, "notes": ["Whether the gap is direct is judged in the zone of the magnetic cell, which is twice as large as the crystal's primitive cell and folds its bands.", "The remaining notes are on the crystal's structure and ground state.", "r²SCAN+U can choose the wrong magnetic order, or give one to a crystal that really has none."], "values": {"band_gap_eV": 2.18, "gap_type": "indirect", "least_direct_gap_eV": 2.41, "sizes_of_the_largest_moments_within_atomic_spheres_μB": {"Co": 2.42, "O": 0.31}}, "structure": {"cell": {"a": 6.877, "b": 8.777, "c": 6.696}, "sites": [["Na", "4a", 0, 0, 0], ["Na", "8b", 0.25, 0.25, 0.24], ["Co", "4a", 0, 0, 0.5529], ["O", "8c", 0, 0.1876, 0.4713], ["O", "8d", 0.2142, 0, 0.6927]], "relaxed_in": "r²SCAN+U (U = 2.3 eV on Co)", "starting_structure": "a calculated one from the Alexandria database"}, "ground_state": {"method": "r²SCAN+U", "program": "dft", "energy_above_hull_meV_per_atom": 95, "band_gap_eV": 1.15, "magnetic_order": "antiferromagnetic"}, "notes_on_the_results": {"notes": ["The remaining notes are on the crystal's structure and ground state.", "The crystal's relaxation began in space group I-42m with 8 atoms in the primitive cell, and didn't keep that symmetry."]}, "run_times": {"this_property": ["HSE06 single point with band energies (16 atoms, 54 k-points, bands at 4 k-points, spin-polarised): 22 s on 16 vCPUs (AMD EPYC)."]}}